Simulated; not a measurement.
{"formula": "Cu3TaSe3S", "space_group": "R3m", "property": "Pockels effect", "method": {"name": "r²SCAN perturbation theory for χ⁽²⁾, the Raman tensors, the Born charges and the vibrations at Γ, in a clamped cell at 0 K and at low optical frequency", "program": "The DFT code, with our own scripts for combining those by Veithen, Gonze and Ghosez's formula", "known_error": "In our tests on ten bulk crystals with gaps over 1.5 eV in r²SCAN, a main entry was typically 16% from the measured one and 0.6 to 1.3 times it, but three or four times off against films of AlN and GaN, and other entries were rougher."}, "notes": ["r is in Voigt's notation, with x along a and z along c. Symmetry gives the entries that aren't listed, and all change sign in the inverted crystal.", "Each largest value is over all polarisations of the light and directions of the field. The field's sense, which isn't given, is the one that makes r positive, and its parts' signs follow that.", "A field E changes the refractive index n by −n³rE/2.", "Copper's filled 3d levels lie too high in r²SCAN, which often makes the gap far too narrow, so the electrons' response may be several times too large.", "The values leave out spin–orbit coupling.", "The remaining notes are on the crystal's structure and ground state.", "r²SCAN puts Cu's and Ag's filled d levels too high, so such a compound's gap is typically 0.6 to 1.1 eV too narrow, and can close."], "structure": {"cell": {"a": 7.89, "c": 9.894}, "sites": [["Cu", "9b", 0.1637, 0.8363, 0], ["Ta", "3a", 0, 0, 0.1703], ["Se", "9b", 0.1689, 0.8311, 0.25], ["S", "3a", 0, 0, 0.9368]], "relaxed_in": "r²SCAN", "starting_structure": "a calculated one from the Materials Project"}, "values": {"largest_r_pm_per_V": 0.86, "largest_n3r_pm_per_V": 14.0, "largest_n3r_over_the_permittivity_along_the_field_pm_per_V": 2.1, "of_the_largest_r": {"light_polarised": "at θ = 75° from z and φ = −30° from x", "field": "at θ = 82° from z and φ = −30° from x", "electrons_part_pm_per_V": 0.98, "ions_part_pm_per_V": -0.12, "clamped_permittivity_along_the_field": 6.68, "vibrations_that_give_most": [{"frequency_cm-1": 259, "part_pm_per_V": -0.04, "kinetic_energy": "86% on Se"}, {"frequency_cm-1": 284, "part_pm_per_V": -0.04, "kinetic_energy": "54% on Se and 35% on Ta"}, {"frequency_cm-1": 404, "part_pm_per_V": 0.04, "kinetic_energy": "86% on S and 13% on Ta"}]}, "r_pm_per_V": {"r22": -0.77, "r33": 0.75, "r51": -0.27, "r13": -0.19}, "electrons_parts_pm_per_V": {"r22": -0.86, "r33": 0.92, "r51": -0.31, "r13": -0.31}, "ions_parts_pm_per_V": {"r22": 0.09, "r33": -0.16, "r51": 0.04, "r13": 0.12}, "refractive_indices_for_light_polarised": {"across c": 2.537, "along c": 2.516}}, "ground_state": {"method": "r²SCAN", "program": "dft", "energy_above_hull_meV_per_atom": 0, "magnetic_order": "none"}, "notes_on_the_results": {"notes": ["The electrons' response keeps r²SCAN's own gap, which is about 1.8 eV on its k-mesh, though a mesh can miss the band edges. The cell is clamped, as above its acoustic resonances, so the part that a piezoelectric strain adds is left out.", "The product n³r is largest for about the same light and field as r.", "The ratio of n³r to the clamped permittivity along the field is largest for about the same light and field as r."]}, "run_times": {"this_property": ["r²SCAN DFPT Raman tensors and χ⁽²⁾ with their ground state (8 atoms, 4×4×4 k-mesh, 6×6×6 k-mesh for the density and further k-points of its own for the field's response): 72 s on 16 vCPUs (AMD EPYC).", "r²SCAN DFPT Γ-point phonons, permittivity and Born charges with their ground state (8 atoms, 108 k-points, further k-points of its own for the field's response): 30 s on 16 vCPUs (AMD EPYC).", "Together these used 27 vCPU-minutes."]}}